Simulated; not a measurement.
{"material": "amorphous SiO₂/largely crystalline HfO₂ with an oxide layer of 75% Pa and 25% Eu", "family": "dipole layers between amorphous silica and largely crystalline hafnia", "design": {"dopant": "Pa", "codopant": "Eu", "share": 25}, "added_cations_1e14_per_cm2": {"Eu": 1.81, "Pa": 5.44}, "method": "Learned potentials made this structure. NEP89 quenched the two films, and PET-MAD relaxed them, and then, with every mass set to 25 u, melted the middle of the stack at 5000 K, held it at 3200 K for 4.5 ps, cooled it to 1400 K in 9 ps and then to 100 K, and relaxed it. r²SCAN in VASP at 420 eV (PAW, Γ point, dipole correction) then relaxed it for up to 12 steps, towards 0.12 eV/Å. Atoms tagged 0 stayed where the potentials put them, and those tagged 2 moved as one body. A threshold shift is the vacuum step of a blank, which is the same stack with a layer of HfO₂, less this stack's. The learned potential is poor for open 4f shells, so it melted Y in place of Eu, and only the DFT relaxation tells the two apart. There Eu is trivalent, with its 4f electrons held in the core, so their levels are left out of the gap. Our DFT code has no PAW file of Eu, Gd or Yb with 4f in the core, so VASP calculated these cells. The undoped ones are our DFT code's.", "check_against_measurements": "This method missed its check: for six elements, differences between mean shifts were 0.32 V off, where 0.25 was allowed and predicting no change gives 0.44. That supports a large change's direction, and not its size. The other quantities are unchecked. No measured shift was compared for Eu. No measured shift was compared for Pa.", "limits": "There is no silicon channel, gate metal or fixed charge, and the layer was put at the interface by hand. The potentials have no explicit long-range electrostatics. PET-MAD's energies favour large dipoles more than r²SCAN's do, so it probably exaggerates differences between layers. The slab's free faces can set its gap. The melt's height is fixed by an assumed volume for each oxide, which the added thickness mostly repeats.", "note": "This is one small glass. Its step scatters from glass to glass by 0.6 to 1.2 V, depending on the layer, so only the mean of many is a prediction. A state's shares are of its weight inside VASP's PAW spheres, and another division would give other shares.", "zero_of_the_shifts": "The blank only adds HfO₂ to HfO₂, which should shift nothing, yet its vacuum step lies 0.26 ± 0.05 V from that of the stack with no layer, for an unknown cause. So the zero of these shifts is unsure by about that much, and those from the blank were mostly more negative than the measured ones.", "threshold_shift_of_all_cells_V": {"mean": -0.34, "standard_error": 0.055, "cells": 128, "mean_from_the_stack_with_no_layer": -0.075}, "r2SCAN": {"vacuum_step_hafnia_less_silica_eV": -0.272, "slab_gap_eV": 2.928, "highest_filled_state_shares": {"O": 0.91, "Si": 0.0, "Hf": 0.03, "Pa": 0.03, "Eu": 0.03}, "lowest_empty_state_shares": {"O": 0.02, "Si": 0.0, "Hf": 0.0, "Pa": 0.98, "Eu": 0.01}, "threshold_shift_V": -0.502, "largest_force_left_eV_per_angstrom": 0.518, "dopants": {"Eu": {"effective_coordination_number": 4.71, "oxygen_bond_angstrom": 2.254, "share_of_its_oxygens_on_Si": 0.36, "share_of_its_oxygens_on_Hf": 0.18}, "Pa": {"effective_coordination_number": 5.33, "oxygen_bond_angstrom": 2.172, "share_of_its_oxygens_on_Si": 0.36, "share_of_its_oxygens_on_Hf": 0.32}}, "Si_O_Si_bridges": 42, "oxygens_on_one_Si": 12, "O_O_bonds": 0}, "structure_from_the_learned_potentials": {"cell_angstrom": [10.5, 10.5, 30.0], "elements": "O O O O O O Si O O O O Si O Si O O O O O O Si Si O O O Si O O Si Si O O Si O O O Si Si O O O Si O Si O Si O O O O O Si Si Si O O Si Si O Si O Si O Si O O O Si O O O Si O O O Hf O O O Hf Hf Hf O O O Hf Hf O O O O O O O O O O O Hf O O Hf O Hf O Hf O O Hf Hf O O Hf O O Hf Hf Hf O O O O O Hf Hf Hf O O O O O O Hf O O O Hf Hf O O Hf Hf O O O O O O O O Pa O Pa O O O Pa Eu O O Pa O O Eu O O Pa Pa O O", "tags": "10001101011011010100010001101011110100110100101110011000110110110010001012112222121121221212222111111221211221212112211222212111121221121112221211111111111111111111111111", "positions_angstrom": [[10.001, 4.657, 12.846], [0.661, 9.747, 8.333], [6.392, 0.08, 6.068], [7.056, 6.276, 7.958], [9.523, 1.193, 12.0], [6.428, 4.875, 9.936], [3.548, 4.322, 8.58], [1.547, 0.343, 12.673], [1.014, 5.761, 5.71], [1.81, 9.084, 10.77], [8.074, 6.587, 12.097], [2.032, 4.522, 6.009], [5.004, 6.924, 11.344], [6.84, 9.644, 10.06], [0.21, 8.219, 6.215], [8.804, 2.244, 9.649], [8.786, 9.761, 7.058], [3.803, 5.305, 9.814], [6.623, 9.384, 8.483], [3.448, 2.837, 9.227], [7.683, 5.137, 8.889], [5.047, 8.408, 11.995], [4.848, 4.446, 7.611], [6.923, 8.059, 6.133], [3.56, 4.6, 5.357], [10.339, 6.133, 9.722], [5.069, 4.461, 12.119], [0.083, 6.417, 8.122], [1.591, 10.166, 9.584], [8.781, 2.547, 8.082], [7.991, 8.604, 10.422], [2.078, 4.915, 12.9], [2.117, 9.329, 12.369], [3.71, 9.149, 12.545], [0.452, 0.403, 5.955], [1.09, 2.831, 11.9], [10.4, 6.648, 6.512], [6.131, 1.59, 6.636], [0.836, 5.071, 10.46], [9.306, 9.9, 15.495], [1.228, 3.154, 5.56], [0.858, 4.428, 11.973], [7.602, 1.926, 7.195], [0.953, 1.858, 6.521], [10.262, 7.432, 10.691], [5.069, 4.354, 6.004], [8.849, 5.559, 9.892], [5.431, 9.394, 10.769], [7.55, 2.912, 11.925], [2.431, 1.623, 7.131], [10.278, 2.245, 7.575], [0.625, 1.32, 11.75], [8.303, 1.756, 11.095], [3.51, 1.493, 8.323], [5.62, 2.829, 5.684], [5.017, 1.381, 7.789], [8.919, 7.862, 11.517], [2.623, 8.007, 17.599], [8.871, 6.285, 6.025], [5.108, 5.401, 10.797], [0.836, 0.94, 10.199], [7.275, 6.494, 6.366], [2.343, 3.799, 15.7], [1.887, 7.425, 14.766], [2.263, 4.556, 7.621], [8.531, 4.134, 7.951], [7.183, 0.631, 10.689], [10.399, 9.663, 6.888], [6.222, 5.468, 5.612], [3.064, 0.186, 9.132], [3.324, 6.615, 14.572], [7.186, 9.444, 6.947], [0.558, 6.795, 20.967], [4.021, 10.312, 24.63], [4.824, 2.681, 16.461], [9.348, 8.208, 20.469], [9.258, 2.665, 22.629], [7.518, 7.872, 24.585], [7.524, 10.315, 24.633], [5.769, 3.913, 24.213], [4.087, 5.455, 19.3], [7.52, 1.254, 23.108], [10.498, 4.67, 17.284], [5.81, 1.522, 18.962], [4.019, 2.619, 24.58], [4.119, 0.212, 19.127], [4.024, 6.499, 23.107], [9.271, 0.135, 22.819], [4.007, 6.743, 20.82], [4.018, 5.062, 24.638], [8.962, 9.721, 18.445], [2.264, 2.659, 22.628], [0.524, 5.059, 24.643], [9.266, 7.913, 22.627], [5.773, 0.136, 22.816], [6.001, 6.773, 18.997], [7.51, 6.744, 21.029], [5.792, 9.496, 18.923], [2.404, 2.805, 20.43], [8.832, 1.761, 18.789], [2.679, 9.29, 18.605], [5.773, 9.164, 24.205], [5.766, 2.662, 22.625], [9.512, 0.606, 17.066], [7.519, 5.064, 24.642], [9.173, 2.68, 20.52], [5.221, 5.155, 16.001], [0.514, 2.617, 24.583], [9.268, 3.914, 24.217], [0.376, 5.594, 18.872], [5.772, 5.383, 22.823], [9.596, 4.48, 19.895], [7.521, 6.502, 23.113], [3.974, 9.29, 20.715], [7.495, 1.408, 21.004], [2.274, 9.161, 24.206], [0.524, 6.496, 23.11], [5.756, 8.164, 20.5], [7.415, 3.916, 20.734], [2.28, 7.908, 22.621], [7.513, 2.621, 24.586], [4.028, 7.87, 24.578], [9.272, 5.387, 22.83], [2.083, 8.295, 20.51], [4.02, 1.25, 23.105], [7.628, 5.467, 19.43], [7.574, 9.249, 20.728], [2.175, 4.564, 19.295], [6.679, 8.757, 16.251], [0.529, 7.867, 24.577], [0.568, 2.0, 20.888], [2.272, 5.381, 22.82], [9.272, 9.166, 24.21], [0.477, 9.372, 20.566], [5.679, 4.268, 18.909], [0.522, 10.308, 24.636], [7.423, 0.202, 19.318], [5.721, 2.862, 20.486], [9.169, 6.868, 18.98], [2.269, 0.133, 22.817], [0.52, 1.249, 23.11], [2.27, 3.913, 24.213], [2.799, 1.84, 18.701], [5.773, 7.912, 22.621], [9.197, 8.857, 12.727], [0.784, 1.386, 16.531], [7.518, 5.241, 17.352], [7.391, 6.503, 14.769], [3.993, 1.457, 20.928], [6.817, 0.549, 13.808], [3.79, 4.515, 14.186], [3.883, 6.97, 17.64], [7.75, 9.267, 14.314], [4.063, 4.015, 20.811], [7.83, 1.553, 16.45], [6.099, 8.413, 13.199], [6.105, 6.891, 16.535], [5.67, 1.994, 12.802], [6.197, 3.576, 14.222], [1.51, 8.347, 13.475], [7.81, 4.91, 13.304], [8.568, 3.955, 15.027], [2.148, 8.372, 16.11], [0.251, 4.485, 15.246], [3.942, 0.21, 16.962], [3.774, 2.462, 13.843], [6.786, 3.331, 16.41], [2.878, 1.76, 16.364], [1.617, 7.216, 18.639], [0.635, 6.501, 15.041]]}, "structure_after_r2SCAN": {"cell_angstrom": [10.5, 10.5, 30.0], "elements": "O O O O O O Si O O O O Si O Si O O O O O O Si Si O O O Si O O Si Si O O Si O O O Si Si O O O Si O Si O Si O O O O O Si Si Si O O Si Si O Si O Si O Si O O O Si O O O Si O O O Hf O O O Hf Hf Hf O O O Hf Hf O O O O O O O O O O O Hf O O Hf O Hf O Hf O O Hf Hf O O Hf O O Hf Hf Hf O O O O O Hf Hf Hf O O O O O O Hf O O O Hf Hf O O Hf Hf O O O O O O O O Pa O Pa O O O Pa Eu O O Pa O O Eu O O Pa Pa O O", "tags": "10001101011011010100010001101011110100110100101110011000110110110010001012112222121121221212222111111221211221212112211222212111121221121112221211111111111111111111111111", "positions_angstrom": [[10.019, 4.537, 12.866], [0.661, 9.747, 8.333], [6.392, 0.08, 6.068], [7.056, 6.276, 7.958], [9.484, 1.141, 11.992], [6.423, 4.884, 9.938], [3.548, 4.322, 8.58], [1.459, 0.163, 12.668], [1.014, 5.761, 5.71], [1.873, 9.002, 10.697], [8.132, 6.482, 12.151], [2.032, 4.522, 6.009], [5.037, 6.845, 11.499], [6.838, 9.542, 10.065], [0.21, 8.219, 6.215], [8.804, 2.181, 9.633], [8.786, 9.761, 7.058], [3.803, 5.35, 9.785], [6.623, 9.384, 8.483], [3.448, 2.837, 9.227], [7.683, 5.137, 8.889], [5.086, 8.371, 12.082], [4.848, 4.446, 7.611], [6.923, 8.059, 6.133], [3.56, 4.6, 5.357], [10.347, 6.113, 9.736], [4.996, 4.319, 12.014], [0.083, 6.417, 8.122], [1.604, 10.13, 9.572], [8.781, 2.547, 8.082], [7.984, 8.504, 10.44], [2.185, 4.854, 12.773], [2.117, 9.189, 12.307], [3.723, 9.142, 12.566], [0.452, 0.403, 5.955], [1.098, 2.729, 11.953], [10.4, 6.648, 6.512], [6.131, 1.59, 6.636], [0.798, 4.99, 10.456], [9.481, 9.945, 15.419], [1.228, 3.154, 5.56], [0.877, 4.347, 11.978], [7.602, 1.926, 7.195], [0.953, 1.858, 6.521], [10.267, 7.396, 10.735], [5.069, 4.354, 6.004], [8.846, 5.56, 9.883], [5.428, 9.263, 10.763], [7.481, 2.861, 11.81], [2.431, 1.623, 7.131], [10.278, 2.245, 7.575], [0.599, 1.227, 11.769], [8.267, 1.676, 11.059], [3.51, 1.493, 8.323], [5.62, 2.829, 5.684], [5.017, 1.381, 7.789], [8.906, 7.79, 11.581], [2.509, 8.071, 17.368], [8.871, 6.285, 6.025], [5.093, 5.381, 10.794], [0.833, 0.877, 10.22], [7.275, 6.494, 6.366], [2.466, 3.723, 15.679], [2.053, 7.274, 14.621], [2.263, 4.556, 7.621], [8.531, 4.134, 7.951], [7.163, 0.546, 10.643], [10.399, 9.663, 6.888], [6.222, 5.468, 5.612], [3.064, 0.186, 9.132], [3.602, 6.675, 14.436], [7.186, 9.444, 6.947], [0.492, 6.893, 20.682], [3.931, 10.405, 24.328], [4.855, 2.425, 16.231], [9.288, 8.386, 20.192], [9.167, 2.758, 22.326], [7.427, 7.965, 24.282], [7.433, 10.408, 24.331], [5.678, 4.006, 23.91], [4.014, 5.47, 19.046], [7.43, 1.347, 22.806], [10.231, 4.737, 17.241], [5.738, 1.567, 18.685], [3.929, 2.712, 24.278], [4.064, 0.235, 18.869], [3.933, 6.592, 22.805], [9.18, 0.228, 22.517], [3.928, 6.808, 20.536], [3.928, 5.155, 24.336], [9.055, 9.9, 18.389], [2.173, 2.752, 22.325], [0.433, 5.152, 24.34], [9.175, 8.006, 22.325], [5.682, 0.229, 22.513], [5.897, 6.77, 18.716], [7.378, 6.838, 20.744], [5.734, 9.541, 18.646], [2.321, 2.85, 20.116], [8.672, 2.002, 18.45], [2.584, 9.355, 18.371], [5.683, 9.257, 23.903], [5.676, 2.755, 22.322], [9.489, 0.746, 16.914], [7.428, 5.157, 24.34], [9.08, 2.801, 20.244], [5.005, 4.96, 16.034], [0.423, 2.71, 24.281], [9.177, 4.007, 23.915], [0.304, 5.704, 18.749], [5.682, 5.476, 22.521], [9.52, 4.64, 19.809], [7.43, 6.595, 22.81], [3.923, 9.353, 20.435], [7.425, 1.488, 20.696], [2.184, 9.254, 23.903], [0.434, 6.589, 22.808], [5.682, 8.205, 20.211], [7.302, 3.994, 20.396], [2.189, 8.001, 22.318], [7.423, 2.714, 24.283], [3.937, 7.963, 24.276], [9.182, 5.48, 22.528], [2.017, 8.369, 20.256], [3.93, 1.343, 22.803], [7.611, 5.581, 19.184], [7.478, 9.332, 20.437], [2.086, 4.635, 19.041], [6.884, 8.543, 16.069], [0.439, 7.96, 24.275], [0.475, 2.094, 20.547], [2.182, 5.474, 22.518], [9.181, 9.258, 23.908], [0.451, 9.474, 20.381], [5.51, 4.209, 18.586], [0.431, 10.401, 24.334], [7.334, 0.279, 19.033], [5.626, 2.919, 20.201], [9.093, 6.984, 18.763], [2.178, 0.226, 22.514], [0.429, 1.342, 22.808], [2.179, 4.006, 23.911], [2.72, 1.858, 18.372], [5.683, 8.004, 22.318], [9.12, 8.821, 12.787], [0.572, 1.759, 16.209], [7.379, 5.241, 17.135], [6.914, 6.072, 14.52], [3.898, 1.528, 20.62], [6.8, 0.72, 13.561], [3.816, 4.486, 14.138], [3.743, 7.01, 17.445], [7.764, 9.607, 14.324], [3.97, 4.068, 20.545], [7.612, 1.2, 16.273], [6.172, 8.513, 13.245], [5.917, 6.782, 16.302], [5.43, 1.963, 12.538], [6.054, 3.496, 14.15], [1.54, 8.043, 13.264], [7.774, 4.711, 13.218], [8.437, 3.74, 15.003], [2.139, 8.41, 15.837], [0.208, 4.132, 15.321], [3.867, 0.131, 16.727], [3.62, 2.373, 13.816], [6.675, 3.216, 16.374], [2.832, 1.674, 16.086], [1.436, 7.341, 18.357], [1.037, 6.14, 15.029]]}, "run_times": ["melt and quench of 2 cells with the learned potential PET-MAD, 64 runs (170 atoms): 2,748 to 5,863 s each on 4 vCPUs (AMD EPYC, Intel Xeon).", "r²SCAN relaxation in VASP, 128 runs (170 atoms): 1,240 to 6,112 s each on 16 vCPUs (AMD EPYC, Intel Xeon).", "HSE06 single point in VASP, 4 runs (170 atoms): 1,778 to 3,280 s each on 16 vCPUs (AMD EPYC)."]}